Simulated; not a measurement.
{"formula": "Li8N2Se", "space_group": "I4_1md", "property": "self-trapping of a carrier as a small polaron", "of": {"carrier": "electron"}, "method": {"name": "r²SCAN supercell at one k-point, searched from several distortions in PBEsol, with the carrier's self-interaction avoided by taking its energy from an orbital of the distorted, neutral cell and its forces from a run with a twentieth of it", "program": "VASP 6.6.1, with our DFT code for the permittivities", "known_error": "In 34 cases in oxides and halides, of which only three were free holes, it agreed with measurement on whether a carrier traps itself."}, "notes": ["A starting distortion around a single atom was calculated for Li, and for no other element. A lower state may have been missed, since the starting structures covered three of the four sites of Li.", "Only a few of the crystal's bonds and sites were distorted, so a trap elsewhere isn't ruled out.", "The remaining notes are on the crystal's structure and ground state.", "The gap in r²SCAN is typically 20 to 30% too narrow, by our tests."], "structure": {"cell": {"a": 7.02, "c": 9.897}, "sites": [["Li", "4a", 0, 0, 0], ["Li", "4a", 0, 0, 0.4229], ["Li", "8b", 0, 0.1533, 0.1935], ["Li", "16c", 0.1881, 0.2353, 0.5584], ["N", "8b", 0, 0.2685, 0.3841], ["Se", "4a", 0, 0, 0.7349]], "relaxed_in": "r²SCAN", "starting_structure": "a calculated one from the Materials Project"}, "values": {"trapping_energy_eV": 0.0}, "ground_state": {"method": "r²SCAN", "program": "our DFT code", "energy_above_hull_meV_per_atom": 0, "magnetic_order": "none"}, "notes_on_the_results": {"notes": ["The supercell has 88 atoms, and its images lie 9.9 Å apart. In that cell, at one mean-value k-point, away from Γ, VASP relaxed four starting distortions with PBEsol, in which none bound the electron, and then the likeliest of them with r²SCAN. In r²SCAN, at that k-point, the undistorted cell's lowest empty orbital is 57% on Li, 29% on Se and 14% on N, counting only what lies within spheres about the atoms, which would miss much of it if it is s-like.", "No self-trapped electron was found. From the likeliest starting structure it spread too far to count as localised in both functionals, even when the forces that it exerts on the atoms were artificially increased. So the trapping energy is given as 0. A large polaron, wider than the cell, isn't ruled out."]}, "run_times": {"this_property": ["Our DFT code, r²SCAN single point (22 atoms, 75 k-points): 10 s on 4 vCPUs (Intel Xeon).", "Our DFT code, r²SCAN DFPT Γ-point phonons, permittivity and Born charges with their ground state (22 atoms, 75 k-points, further k-points of its own for the field's response): 41 s on 16 vCPUs (AMD EPYC)."]}}